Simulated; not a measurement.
{"series": "In in Si", "what_changes": "the dopant's concentration, and with it the shape of its ordered array", "about": "These values are gathered from the members' own records, and the series may have further members that aren't given here. A pair of members is compared in the methods that have both. The methods disagree on it if two put it in opposite orders, each by more than any stated margin, and it's otherwise too close to tell if one is within that margin. Signs are counted likewise. A percentage is null where the mean size is within the margin. Agreement between methods doesn't show that they're right.", "quantities": [{"quantity": "free electrons for each dopant, with holes negative", "methods_and_checks": ["Plane-wave PAW calculations in VASP 6.6.1 (our patched build) of ordered supercells with the undoped lattice, on r²SCAN's structures (with rVV10 in a layered host), with no spin–orbit coupling. Our own script unfolds their bands onto the host's."], "members": [{"member": "0.463% of the Si sites (2.3×10²⁰ cm⁻³)", "note": "In LAK it mixes so much with the band that its mass is rough.", "r²SCAN": -1.0, "TASK": -1.0, "LAK": -1.0}, {"member": "0.781% of the Si sites (3.9×10²⁰ cm⁻³)", "note": "In HSE06 and LAK it mixes so much with the band that its mass is rough.", "HSE06": -1.0, "r²SCAN": -1.0, "TASK": -1.0, "LAK": -1.0}, {"member": "1.56% of the Si sites (7.7×10²⁰ cm⁻³)", "note": "In LAK it mixes so much with the band that its mass is rough.", "HSE06": -1.0, "r²SCAN": -1.0, "TASK": -1.0, "LAK": -1.0}, {"member": "1.85% of the Si sites (9.2×10²⁰ cm⁻³)", "note": "In HSE06 and LAK its carriers are neither clearly free nor clearly bound. In r²SCAN and TASK its effect on the Fermi level is uncertain. In HSE06 and LAK a band edge isn't well defined. In r²SCAN and TASK it mixes so much with the band that its mass is rough.", "r²SCAN": -1.0, "TASK": -1.0}, {"member": "3.12% of the Si sites (1.5×10²¹ cm⁻³)", "note": "In HSE06, r²SCAN, TASK and LAK it mixes so much with the band that its mass is rough.", "HSE06": -1.0, "r²SCAN": -1.0, "TASK": -1.0, "LAK": -1.0}], "agreement": {"margin": 0.15, "all methods": {"on_each_member's_sign": {"agree": 5, "disagree": 0}, "on_each_pair's_order": {"agree": 0, "disagree": 0, "too_close_to_tell": 10}}, "TASK against r²SCAN": {"on_each_member's_sign": {"agree": 5, "disagree": 0}, "on_each_pair's_order": {"agree": 0, "disagree": 0, "too_close_to_tell": 10}, "mean_difference": 0.0, "mean_absolute_difference_as_percent_of_the_mean_size": 0.0, "mean_absolute_difference_in_changes_between_members_as_percent_of_their_mean_size": null}, "LAK against r²SCAN": {"on_each_member's_sign": {"agree": 4, "disagree": 0}, "on_each_pair's_order": {"agree": 0, "disagree": 0, "too_close_to_tell": 6}, "mean_difference": 0.0, "mean_absolute_difference_as_percent_of_the_mean_size": 0.0, "mean_absolute_difference_in_changes_between_members_as_percent_of_their_mean_size": null}, "HSE06 against r²SCAN": {"on_each_member's_sign": {"agree": 3, "disagree": 0}, "on_each_pair's_order": {"agree": 0, "disagree": 0, "too_close_to_tell": 3}, "mean_difference": 0.0, "mean_absolute_difference_as_percent_of_the_mean_size": 0.0, "mean_absolute_difference_in_changes_between_members_as_percent_of_their_mean_size": null}}}, {"quantity": "the change in the gap between the host's band edges, at the undoped lattice, in eV", "methods_and_checks": ["Plane-wave PAW calculations in VASP 6.6.1 (our patched build) of ordered supercells with the undoped lattice, on r²SCAN's structures (with rVV10 in a layered host), with no spin–orbit coupling. Our own script unfolds their bands onto the host's. None of these functionals has the carriers' dynamical screening, which narrows a real doped crystal's gap, and only the hybrid has part of their exchange. The gap's narrowing by carriers missed our check: for Si in β-Ga₂O₃ and Zn in GaAs, HSE06 gave only about 12% of that inferred from measurements, and the meta-GGAs about 5%. For 11 isovalent dopants in tetrahedral hosts and In₂O₃, HSE06's change of gap, with the lattice free, always had the measured sign, and a median error of 0.02 eV, or 18% (15 to 34% in the meta-GGAs). It missed our check on the differences between one host's dopants. The array's shape matters. For 147 dopants in two shapes of cell, scaled to one concentration, r²SCAN's change of gap differed by a median of 0.012 eV (28% of it), and for one in ten by over 0.04 eV, or more than its own size. The edges are the host's own, at Γ and at 0.83 of the way from Γ to X, and each is the mean of any states that the dopant splits, at one k-point of the cell. Its own states, a split-off one or another valley may lie further into the gap."], "members": [{"member": "0.463% of the Si sites (2.3×10²⁰ cm⁻³)", "note": "In LAK it mixes so much with the band that its mass is rough.", "r²SCAN": -0.068, "TASK": -0.073, "LAK": -0.084}, {"member": "0.781% of the Si sites (3.9×10²⁰ cm⁻³)", "note": "In HSE06 and LAK it mixes so much with the band that its mass is rough.", "HSE06": -0.148, "r²SCAN": -0.118, "TASK": -0.123, "LAK": -0.139}, {"member": "1.56% of the Si sites (7.7×10²⁰ cm⁻³)", "note": "In LAK it mixes so much with the band that its mass is rough.", "HSE06": -0.176, "r²SCAN": -0.146, "TASK": -0.155, "LAK": -0.17}, {"member": "1.85% of the Si sites (9.2×10²⁰ cm⁻³)", "note": "In HSE06 and LAK its carriers are neither clearly free nor clearly bound. In r²SCAN and TASK its effect on the Fermi level is uncertain. In HSE06 and LAK a band edge isn't well defined. In r²SCAN and TASK it mixes so much with the band that its mass is rough.", "r²SCAN": -0.244, "TASK": -0.254}, {"member": "3.12% of the Si sites (1.5×10²¹ cm⁻³)", "note": "In HSE06, r²SCAN, TASK and LAK it mixes so much with the band that its mass is rough.", "HSE06": -0.234, "r²SCAN": -0.198, "TASK": -0.215, "LAK": -0.231}], "agreement": {"margin": 0.01, "all methods": {"on_each_member's_sign": {"agree": 5, "disagree": 0}, "on_each_pair's_order": {"agree": 10, "disagree": 0}}, "TASK against r²SCAN": {"on_each_member's_sign": {"agree": 5, "disagree": 0}, "on_each_pair's_order": {"agree": 10, "disagree": 0}, "mean_difference": -0.0092, "mean_absolute_difference_as_percent_of_the_mean_size": 5.9, "mean_absolute_difference_in_changes_between_members_as_percent_of_their_mean_size": 6.7}, "LAK against r²SCAN": {"on_each_member's_sign": {"agree": 4, "disagree": 0}, "on_each_pair's_order": {"agree": 6, "disagree": 0}, "mean_difference": -0.0235, "mean_absolute_difference_as_percent_of_the_mean_size": 17.7, "mean_absolute_difference_in_changes_between_members_as_percent_of_their_mean_size": 12.9}, "HSE06 against r²SCAN": {"on_each_member's_sign": {"agree": 3, "disagree": 0}, "on_each_pair's_order": {"agree": 3, "disagree": 0}, "mean_difference": -0.032, "mean_absolute_difference_as_percent_of_the_mean_size": 20.8, "mean_absolute_difference_in_changes_between_members_as_percent_of_their_mean_size": 7.5}}}, {"quantity": "the change in the gap once the lattice is free, in eV", "methods_and_checks": ["Plane-wave PAW calculations in VASP 6.6.1 (our patched build) of ordered supercells with the undoped lattice, on r²SCAN's structures (with rVV10 in a layered host), with no spin–orbit coupling. Our own script unfolds their bands onto the host's. None of these functionals has the carriers' dynamical screening, which narrows a real doped crystal's gap, and only the hybrid has part of their exchange. The gap's narrowing by carriers missed our check: for Si in β-Ga₂O₃ and Zn in GaAs, HSE06 gave only about 12% of that inferred from measurements, and the meta-GGAs about 5%. For 11 isovalent dopants in tetrahedral hosts and In₂O₃, HSE06's change of gap, with the lattice free, always had the measured sign, and a median error of 0.02 eV, or 18% (15 to 34% in the meta-GGAs). It missed our check on the differences between one host's dopants. The array's shape matters. For 147 dopants in two shapes of cell, scaled to one concentration, r²SCAN's change of gap differed by a median of 0.012 eV (28% of it), and for one in ten by over 0.04 eV, or more than its own size. The edges are the host's own, at Γ and at 0.83 of the way from Γ to X, and each is the mean of any states that the dopant splits, at one k-point of the cell. Its own states, a split-off one or another valley may lie further into the gap. To that is added the undoped host's change of gap, in r²SCAN, under the strain that would free the doped cell."], "members": [{"member": "0.463% of the Si sites (2.3×10²⁰ cm⁻³)", "note": "In LAK it mixes so much with the band that its mass is rough.", "r²SCAN": -0.063, "TASK": -0.068, "LAK": -0.079}, {"member": "0.781% of the Si sites (3.9×10²⁰ cm⁻³)", "note": "In HSE06 and LAK it mixes so much with the band that its mass is rough.", "HSE06": -0.14, "r²SCAN": -0.11, "TASK": -0.115, "LAK": -0.131}, {"member": "1.56% of the Si sites (7.7×10²⁰ cm⁻³)", "note": "In LAK it mixes so much with the band that its mass is rough.", "HSE06": -0.161, "r²SCAN": -0.13, "TASK": -0.14, "LAK": -0.155}, {"member": "1.85% of the Si sites (9.2×10²⁰ cm⁻³)", "note": "In HSE06 and LAK its carriers are neither clearly free nor clearly bound. In r²SCAN and TASK its effect on the Fermi level is uncertain. In HSE06 and LAK a band edge isn't well defined. In r²SCAN and TASK it mixes so much with the band that its mass is rough.", "r²SCAN": -0.226, "TASK": -0.236}, {"member": "3.12% of the Si sites (1.5×10²¹ cm⁻³)", "note": "In HSE06, r²SCAN, TASK and LAK it mixes so much with the band that its mass is rough.", "HSE06": -0.204, "r²SCAN": -0.168, "TASK": -0.184, "LAK": -0.2}], "agreement": {"margin": 0.01, "all methods": {"on_each_member's_sign": {"agree": 5, "disagree": 0}, "on_each_pair's_order": {"agree": 10, "disagree": 0}}, "TASK against r²SCAN": {"on_each_member's_sign": {"agree": 5, "disagree": 0}, "on_each_pair's_order": {"agree": 10, "disagree": 0}, "mean_difference": -0.0092, "mean_absolute_difference_as_percent_of_the_mean_size": 6.6, "mean_absolute_difference_in_changes_between_members_as_percent_of_their_mean_size": 7.0}, "LAK against r²SCAN": {"on_each_member's_sign": {"agree": 4, "disagree": 0}, "on_each_pair's_order": {"agree": 6, "disagree": 0}, "mean_difference": -0.0235, "mean_absolute_difference_as_percent_of_the_mean_size": 20.0, "mean_absolute_difference_in_changes_between_members_as_percent_of_their_mean_size": 15.5}, "HSE06 against r²SCAN": {"on_each_member's_sign": {"agree": 3, "disagree": 0}, "on_each_pair's_order": {"agree": 3, "disagree": 0}, "mean_difference": -0.0323, "mean_absolute_difference_as_percent_of_the_mean_size": 23.8, "mean_absolute_difference_in_changes_between_members_as_percent_of_their_mean_size": 10.3}}}, {"quantity": "the Fermi level's depth into the valence band, in eV", "methods_and_checks": ["Plane-wave PAW calculations in VASP 6.6.1 (our patched build) of ordered supercells with the undoped lattice, on r²SCAN's structures (with rVV10 in a layered host), with no spin–orbit coupling. Our own script unfolds their bands onto the host's. The rise of the absorption edge, or of the Fermi level over the valence edge, missed our check: for 10 donors in oxides and GaN, HSE06's was always above the measured one, by a median of 0.24 eV, or 82%, and the meta-GGAs' by 0.23 to 0.29 eV. It had the right order in 39 of the 41 pairs of one lab's samples that differ by over 0.05 eV. Between two shapes of cell, for 120 donors and acceptors in r²SCAN, the dopant's effect on the Fermi level differed by a median of 0.006 eV (2% of its depth), and for one in ten by over 0.04 eV (9%). Its effect on the mass differed by under 4% of the mass for nine in ten."], "members": [{"member": "0.463% of the Si sites (2.3×10²⁰ cm⁻³)", "note": "In LAK it mixes so much with the band that its mass is rough.", "r²SCAN": 0.101, "TASK": 0.114, "LAK": 0.094}, {"member": "0.781% of the Si sites (3.9×10²⁰ cm⁻³)", "note": "In HSE06 and LAK it mixes so much with the band that its mass is rough.", "HSE06": 0.156, "r²SCAN": 0.156, "TASK": 0.175, "LAK": 0.148}, {"member": "1.56% of the Si sites (7.7×10²⁰ cm⁻³)", "note": "In LAK it mixes so much with the band that its mass is rough.", "HSE06": 0.229, "r²SCAN": 0.231, "TASK": 0.26, "LAK": 0.219}, {"member": "1.85% of the Si sites (9.2×10²⁰ cm⁻³)", "note": "In HSE06 and LAK its carriers are neither clearly free nor clearly bound. In r²SCAN and TASK its effect on the Fermi level is uncertain. In HSE06 and LAK a band edge isn't well defined. In r²SCAN and TASK it mixes so much with the band that its mass is rough.", "r²SCAN": 0.294, "TASK": 0.326}, {"member": "3.12% of the Si sites (1.5×10²¹ cm⁻³)", "note": "In HSE06, r²SCAN, TASK and LAK it mixes so much with the band that its mass is rough.", "HSE06": 0.34, "r²SCAN": 0.344, "TASK": 0.384, "LAK": 0.329}], "agreement": {"margin": 0.03, "all methods": {"on_each_member's_sign": {"agree": 5, "disagree": 0}, "on_each_pair's_order": {"agree": 10, "disagree": 0}}, "TASK against r²SCAN": {"on_each_member's_sign": {"agree": 5, "disagree": 0}, "on_each_pair's_order": {"agree": 10, "disagree": 0}, "mean_difference": 0.0266, "mean_absolute_difference_as_percent_of_the_mean_size": 11.8, "mean_absolute_difference_in_changes_between_members_as_percent_of_their_mean_size": 10.7}, "LAK against r²SCAN": {"on_each_member's_sign": {"agree": 4, "disagree": 0}, "on_each_pair's_order": {"agree": 6, "disagree": 0}, "mean_difference": -0.0105, "mean_absolute_difference_as_percent_of_the_mean_size": 5.0, "mean_absolute_difference_in_changes_between_members_as_percent_of_their_mean_size": 3.5}, "HSE06 against r²SCAN": {"on_each_member's_sign": {"agree": 3, "disagree": 0}, "on_each_pair's_order": {"agree": 3, "disagree": 0}, "mean_difference": -0.002, "mean_absolute_difference_as_percent_of_the_mean_size": 0.8, "mean_absolute_difference_in_changes_between_members_as_percent_of_their_mean_size": 2.1}}}, {"quantity": "the holes' optical mass, in free electron masses", "methods_and_checks": ["Plane-wave PAW calculations in VASP 6.6.1 (our patched build) of ordered supercells with the undoped lattice, on r²SCAN's structures (with rVV10 in a layered host), with no spin–orbit coupling. Our own script unfolds their bands onto the host's. The masses missed our check against measured plasma energies: for 10 pairs of host and dopant, HSE06's median error was 32%, and the meta-GGAs' 19 to 34%. In HSE06, Mo in In₂O₃ got no mass, and counts as a miss. P in Ge was within 1%, Sn in In₂O₃ about 10% too light, C in GaAs 45% too heavy, and Nb in SrTiO₃ 65% too light. Two labs' masses for Al in ZnO themselves differ by a factor of 1.8. Between two shapes of cell, for 120 donors and acceptors in r²SCAN, the dopant's effect on the Fermi level differed by a median of 0.006 eV (2% of its depth), and for one in ten by over 0.04 eV (9%). Its effect on the mass differed by under 4% of the mass for nine in ten."], "members": [{"member": "0.463% of the Si sites (2.3×10²⁰ cm⁻³)", "note": "In LAK it mixes so much with the band that its mass is rough.", "r²SCAN": 0.358, "TASK": 0.327, "LAK": 0.394}, {"member": "0.781% of the Si sites (3.9×10²⁰ cm⁻³)", "note": "In HSE06 and LAK it mixes so much with the band that its mass is rough.", "HSE06": 0.386, "r²SCAN": 0.375, "TASK": 0.341, "LAK": 0.412}, {"member": "1.56% of the Si sites (7.7×10²⁰ cm⁻³)", "note": "In LAK it mixes so much with the band that its mass is rough.", "HSE06": 0.375, "r²SCAN": 0.373, "TASK": 0.34, "LAK": 0.395}, {"member": "1.85% of the Si sites (9.2×10²⁰ cm⁻³)", "note": "In HSE06 and LAK its carriers are neither clearly free nor clearly bound. In r²SCAN and TASK its effect on the Fermi level is uncertain. In HSE06 and LAK a band edge isn't well defined. In r²SCAN and TASK it mixes so much with the band that its mass is rough.", "r²SCAN": 0.382, "TASK": 0.35}, {"member": "3.12% of the Si sites (1.5×10²¹ cm⁻³)", "note": "In HSE06, r²SCAN, TASK and LAK it mixes so much with the band that its mass is rough.", "HSE06": 0.389, "r²SCAN": 0.394, "TASK": 0.363, "LAK": 0.413}], "agreement": {"margin": 0.03, "all methods": {"on_each_member's_sign": {"agree": 5, "disagree": 0}, "on_each_pair's_order": {"agree": 0, "disagree": 0, "too_close_to_tell": 10}}, "TASK against r²SCAN": {"on_each_member's_sign": {"agree": 5, "disagree": 0}, "on_each_pair's_order": {"agree": 1, "disagree": 0, "too_close_to_tell": 9}, "mean_difference": -0.0322, "mean_absolute_difference_as_percent_of_the_mean_size": 8.6, "mean_absolute_difference_in_changes_between_members_as_percent_of_their_mean_size": null}, "LAK against r²SCAN": {"on_each_member's_sign": {"agree": 4, "disagree": 0}, "on_each_pair's_order": {"agree": 0, "disagree": 0, "too_close_to_tell": 6}, "mean_difference": 0.0285, "mean_absolute_difference_as_percent_of_the_mean_size": 7.6, "mean_absolute_difference_in_changes_between_members_as_percent_of_their_mean_size": null}, "HSE06 against r²SCAN": {"on_each_member's_sign": {"agree": 3, "disagree": 0}, "on_each_pair's_order": {"agree": 0, "disagree": 0, "too_close_to_tell": 3}, "mean_difference": 0.00267, "mean_absolute_difference_as_percent_of_the_mean_size": 1.6, "mean_absolute_difference_in_changes_between_members_as_percent_of_their_mean_size": null}}}, {"quantity": "the holes' optical mass over that of the undoped host's rigid bands with as many, less one, in %", "methods_and_checks": ["Plane-wave PAW calculations in VASP 6.6.1 (our patched build) of ordered supercells with the undoped lattice, on r²SCAN's structures (with rVV10 in a layered host), with no spin–orbit coupling. Our own script unfolds their bands onto the host's. Between two shapes of cell, for 120 donors and acceptors in r²SCAN, the dopant's effect on the Fermi level differed by a median of 0.006 eV (2% of its depth), and for one in ten by over 0.04 eV (9%). Its effect on the mass differed by under 4% of the mass for nine in ten."], "members": [{"member": "0.463% of the Si sites (2.3×10²⁰ cm⁻³)", "note": "In LAK it mixes so much with the band that its mass is rough.", "r²SCAN": 11.0, "TASK": 10.0, "LAK": 16.0}, {"member": "0.781% of the Si sites (3.9×10²⁰ cm⁻³)", "note": "In HSE06 and LAK it mixes so much with the band that its mass is rough.", "HSE06": 12.0, "r²SCAN": 12.0, "TASK": 11.0, "LAK": 17.0}, {"member": "1.56% of the Si sites (7.7×10²⁰ cm⁻³)", "note": "In LAK it mixes so much with the band that its mass is rough.", "HSE06": 3.0, "r²SCAN": 4.0, "TASK": 4.0, "LAK": 6.0}, {"member": "1.85% of the Si sites (9.2×10²⁰ cm⁻³)", "note": "In HSE06 and LAK its carriers are neither clearly free nor clearly bound. In r²SCAN and TASK its effect on the Fermi level is uncertain. In HSE06 and LAK a band edge isn't well defined. In r²SCAN and TASK it mixes so much with the band that its mass is rough.", "r²SCAN": 4.0, "TASK": 5.0}, {"member": "3.12% of the Si sites (1.5×10²¹ cm⁻³)", "note": "In HSE06, r²SCAN, TASK and LAK it mixes so much with the band that its mass is rough.", "HSE06": 0.0, "r²SCAN": 1.0, "TASK": 2.0, "LAK": 2.0}], "agreement": {"margin": 8.0, "all methods": {"on_each_member's_sign": {"agree": 2, "disagree": 0, "too_close_to_tell": 3}, "on_each_pair's_order": {"agree": 1, "disagree": 0, "too_close_to_tell": 9}}, "TASK against r²SCAN": {"on_each_member's_sign": {"agree": 2, "disagree": 0, "too_close_to_tell": 3}, "on_each_pair's_order": {"agree": 1, "disagree": 0, "too_close_to_tell": 9}, "mean_difference": 0.0, "mean_absolute_difference_as_percent_of_the_mean_size": null, "mean_absolute_difference_in_changes_between_members_as_percent_of_their_mean_size": null}, "LAK against r²SCAN": {"on_each_member's_sign": {"agree": 2, "disagree": 0, "too_close_to_tell": 2}, "on_each_pair's_order": {"agree": 2, "disagree": 0, "too_close_to_tell": 4}, "mean_difference": 3.25, "mean_absolute_difference_as_percent_of_the_mean_size": null, "mean_absolute_difference_in_changes_between_members_as_percent_of_their_mean_size": null}, "HSE06 against r²SCAN": {"on_each_member's_sign": {"agree": 1, "disagree": 0, "too_close_to_tell": 2}, "on_each_pair's_order": {"agree": 1, "disagree": 0, "too_close_to_tell": 2}, "mean_difference": -0.667, "mean_absolute_difference_as_percent_of_the_mean_size": null, "mean_absolute_difference_in_changes_between_members_as_percent_of_their_mean_size": null}}}, {"quantity": "the lattice's mean linear strain over the dopants' density, in Å³", "methods_and_checks": ["r²SCAN in VASP 6.6.1 (our patched build): the stress of an ordered supercell, relaxed at the undoped lattice, over the host's stiffness. Against measured lattices, for 17 dopants in Si, Ge, diamond, GaAs, GaSb and two oxides, the median error in the strain over the dopants' density was 0.25 Å³, or 9%, with every sign right, which passed our check. In those oxides, Nb's in SrTiO₃ was 1% too large, and Sn's in In₂O₃ 37% too small. It has no layered host."], "members": [{"member": "0.463% of the Si sites (2.3×10²⁰ cm⁻³)", "note": "In LAK it mixes so much with the band that its mass is rough.", "r²SCAN": 3.85}, {"member": "0.781% of the Si sites (3.9×10²⁰ cm⁻³)", "note": "In HSE06 and LAK it mixes so much with the band that its mass is rough.", "r²SCAN": 3.95}, {"member": "1.56% of the Si sites (7.7×10²⁰ cm⁻³)", "note": "In LAK it mixes so much with the band that its mass is rough.", "r²SCAN": 3.93}, {"member": "1.85% of the Si sites (9.2×10²⁰ cm⁻³)", "note": "In HSE06 and LAK its carriers are neither clearly free nor clearly bound. In r²SCAN and TASK its effect on the Fermi level is uncertain. In HSE06 and LAK a band edge isn't well defined. In r²SCAN and TASK it mixes so much with the band that its mass is rough.", "r²SCAN": 3.98}, {"member": "3.12% of the Si sites (1.5×10²¹ cm⁻³)", "note": "In HSE06, r²SCAN, TASK and LAK it mixes so much with the band that its mass is rough.", "r²SCAN": 3.85}]}]}